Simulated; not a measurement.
{"formula": "Na3MnPu2S6", "space_group": "C2/m", "property": "relaxed structure and formation energy", "method": {"name": "r²SCAN", "program": "dft", "known_error": "On compounds of Pa to Cm in our tests, with or without rVV10, it missed over 50 measured formation enthalpies by 0.07 to 0.08 eV per atom and 147 volumes by 2.2% on average."}, "notes": ["A learned potential took the relaxation's first steps, and DFT finished it. No distortion of lower symmetry was looked for, except any that an order of spins or orbitals brings, so the crystal may be unstable against one.", "The values with spin–orbit coupling rest on a further run, with no atom moved and the spins started along c. All the others leave it out. With Pa to Cm we haven't tested the coupling's effect on the formation energy against measurement, and it can differ much between functionals and between programs.", "The hull is built from a list of measured and predicted phases of these elements, in the same method. Most of those were relaxed by a learned potential and then loosely by DFT, which in a few left the potential's cell as it was.", "In our tests the cohesive energies of 22 transition metals missed by 0.4 eV per atom on average, and a compound carries its elements' errors in proportion.", "In our tests the cohesive energies of Th to Cm missed by up to 1 eV per atom.", "The density takes Pu's mass number as 244.", "The states at the Fermi level are averaged over about 0.1 eV.", "A label such as Na1 counts that element's sites, in the structure's order.", "Our list of phases has no other structure of this formula, so none was compared.", "A partly filled 5f shell has several states in r²SCAN, and a calculation can end in one that is up to 0.1 eV per atom above the lowest, with another gap and another ranking of the magnetic orders.", "The moments on plutonium are the spins alone, without the orbital moment, which opposes the spin and is usually as large or larger. The real moments on plutonium, and their order, may be quite different, or they may vanish. With five 5f electrons plutonium's real moment is about 1 μB at most, and with six it is zero, so a larger spin here doesn't mean a larger real moment.", "Plutonium has no stable isotope, so this crystal is radioactive.", "Without a U, r²SCAN can turn an insulating sulfide or selenide with moments into a metal, as r²SCAN did GaV₄S₈ in our tests, though most such metals had no gap in HSE06 either.", "r²SCAN can give a metal moments that are too large, or that the real one lacks, and can choose the wrong order."], "caution": "Some of these results are doubtful; see the notes after them.", "values": {"formation_energy_eV_per_atom": -1.669, "energy_above_hull_meV_per_atom": 12, "cohesive_energy_eV_per_atom": 4.22, "band_gap_eV": 0.0, "states_at_fermi_level_per_eV_per_atom": 0.5, "unenhanced_sommerfeld_coefficient_mJ_per_K2_per_mol_of_atoms": 1.18, "density_g_per_cm3": 5.01, "volume_Å3_per_atom": 22.22, "magnetic_order": "ferromagnetic", "kind_of_order_is_decided_in_this_method": false, "net_moment_μB_per_formula_unit": 14.0, "formation_energy_with_spin_orbit_eV_per_atom": -1.672, "band_gap_with_spin_orbit_eV": 0.0, "states_at_fermi_level_with_spin_orbit_per_eV_per_atom": 0.54, "dimensions_of_bonding": 3, "is_polar": false, "nearest_neighbours_Å": {"Mn–S": 2.67, "Pu–S": 2.74, "Na–S": 2.88}, "neighbours": {"Na1": "6 S (4 at 2.88 and 2 at 2.95 Å) [NaS₆ octahedron, angles 84 to 96°]", "Na2": "6 S (2 at 2.88, 2 at 2.89 and 2 at 2.97 Å) [NaS₆ octahedron, angles 83 to 95°]", "Mn": "6 S (4 at 2.67 and 2 at 2.68 Å) [MnS₆ octahedron]", "Pu": "6 S (2 at 2.74 and 4 at 2.75 Å) [PuS₆ octahedron, angles 85 to 94°]", "S1": "1 Mn at 2.68 Å, 2 Pu at 2.74 Å and 3 Na (2 at 2.89 and 1 at 2.95 Å)", "S2": "1 Mn at 2.67 Å, 2 Pu at 2.75 Å and 3 Na (2 at 2.88 and 1 at 2.97 Å)"}, "shortest_distances_of_other_pairs_Å": {"Na–Na": 3.93, "Pu–Pu": 3.94, "Mn–Pu": 3.94, "Na–Mn": 4.0, "Na–Pu": 4.0}, "lowest_mixture_of_other_formulas": [{"formula": "Na2PuS3", "space_group": "C2/m", "share_of_atoms": 0.5, "formation_energy_eV_per_atom": -1.695, "structure_is_by_analogy": true}, {"formula": "NaPuS2", "space_group": "R-3m", "share_of_atoms": 0.333, "formation_energy_eV_per_atom": -1.938, "structure_is_by_analogy": true}, {"formula": "MnS", "space_group": "F-43m", "share_of_atoms": 0.167, "formation_energy_eV_per_atom": -1.12, "structure_is_from": "the Materials Project"}], "energy_above_that_mixture_meV_per_atom": 12}, "structure": {"cell": {"a": 6.812, "b": 11.871, "c": 6.985, "beta": 109.21}, "sites": [["Na", "2a", 0, 0, 0], ["Na", "4g", 0, 0.3345, 0], ["Mn", "2d", 0, 0.5, 0.5], ["Pu", "4h", 0, 0.167, 0.5], ["S", "4i", 0.2482, 0, 0.7241], ["S", "8j", 0.2368, 0.3381, 0.7256]], "relaxed_in": "r²SCAN", "before_relaxation": {"source": "a calculated one from the Alexandria database", "space_group": "C2/m", "cell": {"a": 6.779, "b": 11.743, "c": 7.019, "beta": 108.78}, "sites": [["Na", "2a", 0, 0, 0], ["Na", "4g", 0, 0.3342, 0], ["Mn", "2d", 0, 0.5, 0.5], ["Pu", "4h", 0, 0.1667, 0.5], ["S", "4i", 0.2453, 0, 0.722], ["S", "8j", 0.2384, 0.3357, 0.722]]}}, "notes_on_the_results": {"notes": ["Through its 6 S, each Na shares edges with 6 Na, 2 Mn and 4 Pu, and corners with 2 Mn and 4 Pu. Through its 6 S, Mn shares edges with 6 Na and 6 Pu, and corners with 6 Na. Through its 6 S, Pu shares edges with 6 Na, 3 Mn and 3 Pu, and corners with 6 Na.", "The formation energy is relative to bcc Na, antiferromagnetic δ-Mn (lower in r²SCAN than its usual form), distorted δ-Pu (not its usual form, antiferromagnetic in r²SCAN, unlike the real metal) and orthorhombic S₈.", "The MnS in the mixture lies 45 meV per atom below its usual form, which is in space group Fm-3m (COD 9008675).", "The magnetic order is undecided, since the lowest states are too close to rank with confidence.", "A distortion to a lower symmetry strains the crystal by up to 0.7% and shifts atoms by up to 0.02 Å, which is averaged out in the structure that is given.", "Any gap is under 0.05 eV. Its Fermi level lies less than 0.1 eV above a gap of about 0.4 eV, with 1 electron between them for every 12 atoms. r²SCAN puts the filled 5f levels of plutonium too high and the empty ones too low, which can close a gap, and then makes its magnetic order unreliable."]}, "run_times": {"relaxation_and_ground_state": ["The learned potential PET-OMat, first guess at the structure, which DFT may not use (12 atoms): 6 s on 4 vCPUs (AMD EPYC).", "r²SCAN single point (12 atoms, 36 k-points, spin-polarised): 2.9 min on 4 vCPUs (Intel Xeon).", "r²SCAN single point, 29 runs (spin-polarised): from 38 s (12 atoms, 192 k-points, light settings) to 24 min (24 atoms, 96 k-points, light settings) on 16 vCPUs (Intel Xeon), summing to 2.0 h.", "r²SCAN relaxation, 6 runs (spin-polarised): from 2.0 min (24 atoms, 40 k-points, 6 steps) to 45 min (24 atoms, 210 k-points, 5 steps) on 16 vCPUs (Intel Xeon), summing to 72 min.", "r²SCAN single point with band energies, 2 runs (12 atoms, 392 k-points, spin-polarised): 3.9 min (bands at 29 k-points) and 4.7 min (bands at 484 k-points) on 16 vCPUs (Intel Xeon).", "r²SCAN single point with density of states (12 atoms, 100 k-points, 800-point k-mesh for the density of states, spin-polarised): 1.8 min on 16 vCPUs (Intel Xeon).", "r²SCAN+SOC single point with density of states (12 atoms, 100 k-points, 800-point k-mesh for the density of states): 16 min on 16 vCPUs (Intel Xeon).", "Together these used 59 vCPU-hours."]}}